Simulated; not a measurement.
{"formula": "AlSnSe", "space_group": "R-3m", "property": "relaxed structure and formation energy", "method": {"name": "r²SCAN+rVV10", "program": "dft", "known_error": "On layered crystals in our tests, it missed measured formation enthalpies by 0.08 eV per atom and volumes by 1.9% on average. Its competing phases and elements may have used any of our builds. Put on one zero, their energies agreed within 0.13 meV per atom in nine of ten, but about one magnetic run in fifty ended in another state."}, "notes": ["The values with spin–orbit coupling rest on a further run, with no atom moved. All the others leave it out.", "The hull is built from a list of measured and predicted phases of these elements, in the same method. Most of those were relaxed by a learned potential and then loosely by DFT, which in a few left the potential's cell as it was.", "The states at the Fermi level are averaged over about 0.1 eV.", "The formation energy is relative to fcc Al, grey Sn and trigonal Se.", "Our list of phases has no other structure of this formula, so none was compared."], "caution": "Some of these results are doubtful; see the notes after them.", "structure": {"cell": {"a": 4.075, "c": 35.16}, "sites": [["Al", "6c", 0, 0, 0.2602], ["Sn", "6c", 0, 0, 0.1855], ["Se", "6c", 0, 0, 0.3795]], "relaxed_in": "r²SCAN+rVV10", "before_relaxation": {"source": "a guess, made by putting other elements into a structure that a learned potential had relaxed, and scaling its cell", "space_group": "R-3m", "cell": {"a": 4.094, "c": 38.537}, "sites": [["Al", "6c", 0, 0, 0.2462], ["Sn", "6c", 0, 0, 0.179], ["Se", "6c", 0, 0, 0.391]]}}, "values": {"formation_energy_eV_per_atom": -0.384, "energy_above_hull_meV_per_atom": 169, "cohesive_energy_eV_per_atom": 3.69, "band_gap_eV": 0.0, "states_at_fermi_level_per_eV_per_atom": 0.21, "unenhanced_sommerfeld_coefficient_mJ_per_K2_per_mol_of_atoms": 0.49, "density_g_per_cm3": 4.43, "volume_Å3_per_atom": 28.09, "magnetic_order": "none", "formation_energy_with_spin_orbit_eV_per_atom": -0.385, "band_gap_with_spin_orbit_eV": 0.0, "states_at_fermi_level_with_spin_orbit_per_eV_per_atom": 0.2, "dimensions_of_bonding": 2, "is_polar": false, "nearest_neighbours_Å": {"Al–Se": 2.54, "Al–Sn": 2.63}, "neighbours": {"Al": "3 Se at 2.54 Å and 1 Sn at 2.63 Å [AlSe₃, with angles of 107°]", "Sn": "1 Al at 2.63 Å and 3 Sn at 2.70 Å", "Se": "3 Al at 2.54 Å [SeAl₃ trigonal pyramid]"}, "lowest_mixture_of_other_formulas": [{"formula": "Al2Se3", "space_group": "Pnma", "share_of_atoms": 0.556, "formation_energy_eV_per_atom": -0.996, "structure_is_by_analogy": true}, {"formula": "Sn", "share_of_atoms": 0.333}, {"formula": "Al", "share_of_atoms": 0.111}], "energy_above_that_mixture_meV_per_atom": 169}, "notes_on_the_results": {"notes": ["DFT reaches this structure both by itself and after a learned potential has taken the relaxation's first steps. No distortion of lower symmetry was looked for, except any that an order of spins or orbitals brings, so the crystal may be unstable against one.", "The crystal's relaxation moved far from the starting structure.", "Through its 3 Se, Al shares corners with 6 Al (Al–Se–Al 107°). That count leaves out Sn.", "The strongest bonds, judged by their lengths, form layers, and the shortest contact between those is Se–Se at 4.01 Å.", "The Al₂Se₃ in the mixture lies 5 meV per atom below a measured form, which is in space group Cc (COD 2310488).", "No moments survive from a start with parallel spins.", "It has no gap, as the valence and conduction bands overlap, by at least 0.41 eV.", "With spin–orbit coupling it has no gap, as the valence and conduction bands overlap by at least 0.18 eV. Without it there is none, as they overlap by at least 0.41 eV. The two overlaps come from different k-points, so a change in them needn't all be the coupling's."]}, "run_times": {"relaxation_and_ground_state": ["The learned potential PET-MAD, first guess at the structure, which DFT may not use (6 atoms): 14 s on 4 vCPUs (AMD EPYC).", "r²SCAN+rVV10 single point, 4 runs (6 atoms): from 8 s (196 k-points, light settings) to 13 s (196 k-points, spin-polarised, light settings) on 4 vCPUs (AMD EPYC), summing to 45 s.", "r²SCAN+rVV10 relaxation, 2 runs (6 atoms): 9 s (256 k-points, 7 steps) and 10 s (675 k-points, 5 steps) on 16 vCPUs (AMD EPYC).", "r²SCAN+rVV10 relaxation, 3 runs (6 atoms): from 7 s (100 k-points, 2 steps) to 19 s (64 k-points, 8 steps) on 4 vCPUs (AMD EPYC), summing to 39 s.", "r²SCAN+rVV10 single point with band energies, 2 runs (6 atoms, 338 k-points): 8 s (bands at 140 k-points) and 16 s (bands at 497 k-points) on 16 vCPUs (AMD EPYC).", "r²SCAN+rVV10 single point with band energies, 2 runs (6 atoms, 338 k-points): 15 s (bands at 16 k-points) and 15 s (bands at 19 k-points) on 4 vCPUs (AMD EPYC).", "r²SCAN+rVV10 single point with density of states (6 atoms, 98 k-points, 784-point k-mesh for the density of states): 13 s on 4 vCPUs (AMD EPYC).", "r²SCAN+rVV10+SOC single point with density of states (6 atoms, 98 k-points, 784-point k-mesh for the density of states): 10 s on 16 vCPUs (AMD EPYC).", "r²SCAN+rVV10+SOC single point with band energies (6 atoms, 98 k-points, bands at 12 k-points): 8 s on 16 vCPUs (AMD EPYC).", "Together these used 26 vCPU-minutes."]}}